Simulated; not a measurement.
{"formula": "C4H4MnN8O2", "space_group": "P2_1/c", "property": "magnetic ordering temperature, exchange couplings and magnons", "method": {"name": "r²SCAN+rVV10 fit to collinear orders' energies, with a classical Monte Carlo", "program": "The DFT code and UppASD 6.0.2", "known_error": "On insulators in our tests, it came within a quarter of the measured ordering temperature for 8 of 17, and was mostly too high."}, "notes": ["The couplings are from the energies of collinear orders, with the relaxed crystal held. 13 runs were made, in cells of up to 76 atoms. The k-meshes have 16 to 36 points.", "The magnons are from linear spin-wave theory without anisotropy.", "The Curie–Weiss temperature is much rougher than an ordering temperature, and can have the wrong sign where couplings compete.", "A coupling's neighbours are the number of such pairs that an atom of its first site has, on average.", "With the same couplings, quantum spins S would have mean-field and Curie–Weiss temperatures (S + 1)/S times as large as these classical ones.", "For Cr, Mn, Fe and Ni, r²SCAN's couplings are about 1.2 to 2.2 times too strong (judging by Alaei et al., arXiv:2504.15764). Classical spins order too low, which partly hides that in the temperature.", "The remaining notes are on the crystal's structure and ground state.", "r²SCAN makes azides too stable beside N₂. So an azide can seem stable though the real one would release energy by giving off N₂.", "Without a U, the gap in r²SCAN+rVV10 of a compound with moments on an open d shell can be several times too narrow.", "r²SCAN+rVV10 can choose the wrong magnetic order, or give one to a crystal that really has none."], "structure": {"cell": {"a": 6.268, "b": 9.947, "c": 6.425, "beta": 99.32}, "sites": [["Mn", "2a", 0, 0, 0], ["C", "4e", 0.372, 0.1101, 0.495], ["C", "4e", 0.4761, 0.0618, 0.6832], ["O", "4e", 0.2935, 0.0936, 0.1333], ["N", "4e", 0.0165, 0.6409, 0.7519], ["N", "4e", 0.097, 0.7463, 0.7926], ["N", "4e", 0.1748, 0.6482, 0.3376], ["N", "4e", 0.3961, 0.0484, 0.3125], ["H", "4e", 0.2685, 0.1973, 0.4837], ["H", "4e", 0.4606, 0.1047, 0.8346]], "relaxed_in": "r²SCAN+rVV10", "starting_structure": "a measured one from the Crystallography Open Database"}, "values": {"neel_temperature_K": 170, "mean_field_temperature_K": 241, "curie_weiss_temperature_K": -260, "model_keeps_the_order": true, "magnon_bandwidth_meV": 25, "fastest_magnon_speed_km_per_s": 19, "slowest_magnon_speed_km_per_s": 6.7, "mean_spins_with_what_they_induce_μB": {"Mn": 5.0}, "chief_couplings": [{"pair": "Mn–Mn", "distance_Å": 5.92, "neighbours": 4, "spins": "opposed", "J_meV": -11.3}, {"pair": "Mn–Mn", "distance_Å": 6.43, "neighbours": 2, "spins": "parallel", "J_meV": -0.29}, {"pair": "Mn–Mn", "distance_Å": 8.22, "neighbours": 2, "spins": "opposed", "J_meV": -9.8}, {"pair": "Mn–Mn", "distance_Å": 8.24, "neighbours": 4, "spins": "parallel", "J_meV": -0.47}]}, "ground_state": {"method": "r²SCAN+rVV10", "program": "dft", "energy_above_hull_meV_per_atom": 520, "magnetic_order": "antiferromagnetic"}, "notes_on_the_results": {"notes": ["They are fitted to E = −Σ J e·e over pairs of unit vectors, so a positive J favours parallel spins. There are 5 couplings, out to 8.2 Å, which take in those of longer bonds. Of the couplings, 1 is too small to tell from none, and taken as none. The fit misses the energies by 0.08 meV per spin, where those energies span 65 meV per spin.", "All of one atom's couplings add up to: Mn +62.2 meV. In such a sum each counts as positive where it favours this order. In the model, parallel spins lie 65 meV per spin above this order, with the structure held.", "In the model this order is stable against every small turn, so no spiral, canting or other order lies lower."]}, "run_times": {"this_property": ["r²SCAN+rVV10 single point, 13 runs (spin-polarised): from 13 s (38 atoms, 36 k-points) to 38 s (76 atoms, 16 k-points) on 16 vCPUs (AMD EPYC), summing to 5.2 min.", "UppASD, classical Heisenberg Monte Carlo temperature scan with the model's ground state and spin waves (4 spins and 24 couplings per cell, supercells of some thousands of spins): 31 s on 16 vCPUs (AMD EPYC).", "Together these used 92 vCPU-minutes."]}}